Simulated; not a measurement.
{"material": "amorphous N₄₇Mo₃₆Si₁₇", "nominal_atomic_percent": {"Mo": 36.0, "N": 47.0, "Si": 17.0}, "how_its_cells_were_made": "The learned potential PET-MAD-S 1.6 cooled 6 melts of about 100 atoms (starting temperature 2600 to 3000 K) at 57 to 67 K/ps, with its pressure corrected to DFT's, to 45% of their starting temperature, and then to 300 K in a few ps. VASP, in r²SCAN at one k-point, without spin, then relaxed each glass's atoms and volume at 0 K. Springs keep nitrogen atoms from pairing while a cell is hot, so a real melt might lose that nitrogen as gas. So fast a quench leaves more disorder than a real glass has, and the composition may really crystallise or unmix. A quench can leave far fewer Si–N bonds than a sputtered film has.", "cell": "Number 1 of 5. One cell's values scatter about the glass's.", "atoms_in_the_cell": {"Mo": 37, "N": 48, "Si": 17}, "structure": {"method": "A learned potential's quench, relaxed in r²SCAN by VASP.", "cubic_cell_side_angstrom": 10.586, "positions_angstrom": {"Mo": [[10.52, 2.7, 9.49], [5.84, 7.4, 7.34], [7.71, 3.21, 9.99], [3.99, 1.72, 2.42], [1.35, 1.19, 0.85], [5.21, 2.59, 8.73], [1.65, 2.1, 3.25], [2.25, 7.06, 6.86], [3.06, 8.69, 9.99], [0.11, 4.44, 2.35], [5.03, 4.61, 6.71], [6.06, 6.55, 10.46], [0.46, 9.29, 6.71], [5.89, 10.14, 8.09], [2.37, 3.71, 8.75], [4.91, 3.85, 0.42], [4.16, 5.78, 8.88], [7.21, 3.91, 2.26], [3.3, 4.56, 2.71], [8.45, 7.16, 8.58], [8.73, 0.68, 8.95], [0.86, 7.4, 8.82], [0.82, 10.54, 8.94], [7.4, 5.84, 5.91], [8.6, 5.59, 0.39], [9.97, 6.56, 5.41], [8.48, 8.58, 6.46], [3.88, 0.96, 10.46], [1.53, 6.55, 3.27], [9.26, 4.62, 7.8], [7.05, 2.99, 7.07], [3.87, 1.96, 5.05], [0.81, 5.38, 0.15], [7.95, 6.43, 3.01], [3.29, 9.42, 7.42], [3.04, 1.49, 7.52], [9.37, 2.11, 1.52]], "N": [[4.52, 7.84, 0.89], [7.32, 1.67, 2.29], [9.11, 10.48, 6.92], [5.38, 0.83, 4.23], [6.72, 1.18, 8.01], [1.54, 4.11, 3.75], [3.95, 4.22, 4.78], [5.95, 2.1, 10.57], [5.06, 0.02, 1.42], [4.47, 9.91, 9.32], [5.14, 3.43, 2.37], [7.64, 10.37, 0.12], [0.49, 3.48, 7.68], [10.15, 8.75, 8.55], [10.07, 5.88, 9.24], [4.74, 2.58, 6.74], [10.33, 9.64, 4.76], [1.12, 0.66, 7.06], [9.74, 3.81, 0.45], [5.15, 9.34, 6.41], [2.27, 8.83, 5.73], [8.0, 7.59, 10.53], [8.76, 2.58, 8.32], [6.89, 8.67, 2.31], [2.46, 6.63, 10.2], [7.2, 8.71, 8.07], [2.86, 5.02, 7.16], [8.1, 7.68, 4.71], [3.9, 7.56, 7.98], [9.22, 4.67, 5.74], [8.06, 0.04, 4.24], [10.0, 6.15, 3.37], [2.76, 0.54, 3.98], [7.46, 2.51, 5.11], [5.33, 6.38, 5.66], [0.2, 0.7, 2.56], [6.77, 5.13, 3.97], [1.4, 6.04, 5.3], [10.07, 1.97, 5.26], [9.07, 3.45, 3.1], [10.11, 0.85, 10.43], [1.89, 1.72, 9.33], [1.53, 8.61, 3.04], [6.86, 5.71, 1.5], [4.29, 8.9, 3.62], [2.18, 10.08, 0.2], [9.6, 8.72, 1.93], [2.13, 2.73, 5.86]], "Si": [[2.67, 9.37, 4.09], [3.65, 6.28, 0.92], [5.1, 8.97, 2.05], [0.09, 9.61, 3.03], [9.37, 0.37, 5.28], [10.24, 7.08, 1.69], [2.29, 4.47, 5.46], [5.35, 9.69, 4.74], [7.35, 9.08, 3.97], [5.06, 5.55, 4.13], [6.74, 5.12, 8.52], [6.99, 1.35, 3.96], [2.43, 3.35, 0.75], [8.98, 3.23, 4.79], [6.58, 0.83, 0.97], [8.09, 8.95, 0.99], [0.64, 2.21, 6.5]]}}, "density": {"method": "The volume that VASP's r²SCAN gave after the learned potential's quench.", "known_error": "Against 31 measured amorphous metals it was 3% high on average, and its root-mean-square error in a change was 9%.", "g_per_cm3": 6.58}, "resistivity": {"method": "Calculated by the Kubo–Greenwood formula, in r²SCAN without spin, by our plane-wave PAW DFT code, at 500 eV on a shifted 3×3×3 mesh. The formula's delta function is broadened to a half-width of 0.1 eV at 1/e of its height. The conductivity is averaged over the axes. The structure is VASP's relaxed one, with no thermal motion, so the temperature enters only by the Fermi function. Spin–orbit coupling, localisation beyond the cell, and a real sample's impurities, voids and surfaces are left out.", "known_error": "Our check covered only alloys that are at least half metal, which this isn't. One paper's six films of Ta, W or Mo, with over half Si and N, came out at 0.4 to 1.1 of their measured values.", "cautions": ["Some of these results are doubtful; see the notes after them."], "at_300_k_microohm_cm": 509.0, "at_other_broadenings_microohm_cm": {"0.05 eV": 647.0, "0.2 eV": 459.0, "0.4 eV": 393.0}, "notes_on_the_results": {"cautions": ["In this cell, the program found no broadening at which the conductivity is level at 300 K.", "Halving or doubling the broadening changes it by over a fifth, so it isn't converged."]}}, "density_of_states": {"method": "Our sums over the same levels, in r²SCAN without spin, by our plane-wave PAW DFT code, each broadened by exp(−x²/s²) with s = 0.15 eV, and counting both spins.", "known_error": "It wasn't checked against measurements. A measured Sommerfeld coefficient is larger than the bare one, by the electrons' coupling to vibrations and spins.", "at_the_fermi_level_per_ev_and_atom": 0.3}, "run_times": ["r²SCAN ground state and Kubo–Greenwood sums in our DFT code (102 atoms): 125 s on 16 vCPUs (AMD EPYC)."]}